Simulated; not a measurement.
{"formula": "ScNbO4", "space_group": "P2/c", "property": "point defect", "of": {"defect": "Ti on Nb's site"}, "method": {"name": "HSE06 supercell at one k-point, with the atoms relaxed from where r²SCAN left them after a search in PBEsol, and corrected for its size, with r²SCAN's changes of energy in a larger supercell of 240 atoms", "program": "VASP 6.6.1, with our DFT code for the band gap and the permittivities, and pydefect 0.10.1 for the correction", "known_error": "Only two deep acceptors' levels were checked, which were 0.06 and 0.13 eV deeper than measured; those tests had no larger supercell and no relaxation in the hybrid."}, "notes": ["Charges from +3 to −1 were calculated, in a supercell of 96 atoms whose images lie 11.2 Å apart. There, at one mean-value k-point, away from Γ, VASP relaxed 39 defect structures with PBEsol, and then, with r²SCAN, the best at each charge that the defect held. A relaxation stops, often at its first step in the second functional, once it is predicted to gain under 4 meV more in the first or 8 meV in the second, and that gain is counted. One that runs out of steps may have up to 50 meV left. The size correction (after Kumagai and Oba) uses a static permittivity of 19 to 32 by axis.", "Where Ti has a partly filled d or f shell, its levels are less sure, since its starting structures and spins come from semilocal functionals, and a hybrid too can misplace such a shell.", "This Ti has no valence electron left to give once the defect's charge is −1, so at +1 and +3 the further holes are on the host's atoms. Only the nearest neighbours are listed, so longer bonds may be left out.", "In such a compound of Nb, HSE06's gap may be too wide as well as too narrow, and the levels' depths err with it.", "The remaining notes are on the crystal's structure and ground state.", "In a wide-gap oxide of Ti, V, Nb, Ta, Mo or W, the gap in r²SCAN is typically 0 to 15% below the measured edge of absorption, by our tests."], "caution": "Some of these results are doubtful; see the notes after them.", "structure": {"cell": {"a": 4.821, "b": 5.689, "c": 5.093, "beta": 91.08}, "sites": [["Sc", "2e", 0, 0.1824, 0.25], ["Nb", "2f", 0.5, 0.6838, 0.25], ["O", "4g", 0.236, 0.1144, 0.5928], ["O", "4g", 0.2815, 0.3937, 0.0621]], "relaxed_in": "r²SCAN", "starting_structure": "a calculated one from the Materials Project"}, "values": {"host_band_gap_eV": 5.21, "stable_charges": [3, 1, -1], "transition_levels": [{"charges": "+3/+1", "above_valence_band_eV": 0.89, "below_conduction_band_eV": 4.32}, {"charges": "+1/-1", "above_valence_band_eV": 1.26, "below_conduction_band_eV": 3.94}]}, "ground_state": {"method": "r²SCAN", "program": "our DFT code", "energy_above_hull_meV_per_atom": 0, "magnetic_order": "none"}, "notes_on_the_results": {"notes": ["VASP then relaxed the perfect cell and five of the defect's structures in HSE06, on the same lattice. The perfect cell's atoms moved by up to 0.02 Å, which gained 0.12 eV, and the defect's structures were given the same moves beforehand. The valence-band top is the perfect cell's highest level, moved by r²SCAN's step from its k-point to the true top. The gap of 5.21 eV is HSE06's by our DFT code on r²SCAN's structure, plus the 0.08 eV by which relaxing widened it at the cell's k-point.", "With r²SCAN, VASP also relaxed the states that are stable or nearly so in a larger supercell, of 240 atoms whose images lie 15.4 Å apart, and corrected them likewise. That changed their energies by +0.04 eV at +3, −0.04 eV at +2, −0.03 eV at +1, 0.00 eV at 0 and 0.00 eV at −1. HSE06 wasn't run in that cell, and its energies at those charges are given the same changes.", "As the Fermi level rises through the gap, the defect's charge goes from +3 to +1, then −1. (+3/+1) lies 0.89 eV above the valence-band top and 4.32 eV below the conduction-band bottom. It takes more than one electron at once (negative U), and there the charge +2 lies 0.20 eV higher. (+1/−1) lies 1.26 eV above the valence-band top and 3.94 eV below the conduction-band bottom. It takes more than one electron at once (negative U), and there the charge 0 lies 0.18 eV higher.", "Counting from the valence-band top, the study from r²SCAN's energies, in HSE06's gap of 5.13 eV on r²SCAN's structure, has (+3/+1) at 0.80 eV; (+1/−1) at 1.10 eV.", "At a charge of −1, it has 6 O at 1.84 to 2.16 Å, where Nb had 6 O at 1.87 to 2.16 Å. At a charge of +1, it has 6 O at 1.78 to 2.27 Å, where Nb had 6 O at 1.87 to 2.16 Å, and lies 0.4 Å off the site, and one O atom has moved 1.1 Å off its site, and two O have formed a bond of 1.46 Å. At a charge of +3, it has 5 O at 1.80 to 2.10 Å, where Nb had 6 O at 1.87 to 2.16 Å (of which 1 O is now 2.26 Å away), and lies 0.5 Å off the site, and one O atom has moved 1.7 Å off its site, and two O have formed a bond of 1.43 Å.", "The defect's own relaxation in HSE06 gained 0.08 eV at +3, 0.17 eV at +2, 0.02 eV at +1, 0.05 eV at 0 and 0.00 eV at −1.", "The following capture's numbers are only for information, and aren't settled, since one of its two states isn't counted as stable. At a charge of 0 the defect can capture an electron from the conduction-band bottom, which frees 4.12 eV. The atoms then move, by 2.6 amu^½ Å in mass-weighted distance, and give 1.49 eV to phonons, so the emission peaks at 2.63 eV. Of that relaxation, 0.31 eV is the correction for the cell's size, mostly for the ions' polarisation beyond it. The motion and its forces are only those within the cell. By the forces that set off that motion, the phonons' mean energy is 54 meV, and so the Huang–Rhys factor is 27. That makes the band 0.67 eV wide at half its height in the cold, and 0.76 eV at 300 K. The two states' parabolas cross 1.2 eV up, which is the classical barrier to capture without light. Any error in HSE06's gap passes into these energies. This capture is at the level (0/−1), 1.09 eV above the valence-band top and 4.12 eV below the conduction-band bottom. That isn't among the levels above, since the state at a charge of 0 misses being stable by 0.18 eV where it comes nearest. In that state, with one unpaired electron and 80% of the atoms' spin on one O, it has 6 O at 1.81 to 2.16 Å, where Nb had 6 O at 1.87 to 2.16 Å, and lies 0.3 Å off the site."]}, "run_times": {"this_property": ["Our DFT code, r²SCAN single point (12 atoms, 72 k-points): 7 s on 4 vCPUs (AMD EPYC).", "Our DFT code, HSE06 single point with band energies (12 atoms, 40 k-points, bands at 12 k-points): 70 s on 16 vCPUs (AMD EPYC).", "Our DFT code, r²SCAN single point with band energies (12 atoms, 144 k-points, bands at 4 k-points): 11 s on 4 vCPUs (AMD EPYC).", "Our DFT code, r²SCAN DFPT Γ-point phonons, permittivity and Born charges with their ground state (12 atoms, 72 k-points, further k-points of its own for the field's response): 17 s on 16 vCPUs (AMD EPYC).", "pydefect, finite-size charge corrections, 49 runs: 2 to 3 s each on 4 vCPUs, summing to 2.0 min.", "Its runs, timed or not, include those on the perfect crystal, and the semilocal search for the defect's structures."]}}